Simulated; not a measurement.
{"formula": "VNi4Pt", "space_group": "F-43m", "property": "relaxed structure and formation energy", "method": {"name": "r²SCAN", "program": "dft", "known_error": "On magnetic metals in our tests, it missed measured formation enthalpies by 0.08 eV per atom and volumes by 2% on average. Its competing phases and elements may have used any of our builds. Put on one zero, their energies agreed within 0.13 meV per atom in nine of ten, but about one magnetic run in fifty ended in another state."}, "notes": ["A learned potential took the relaxation's first steps, and DFT finished it. No distortion of lower symmetry was looked for, except any that an order of spins or orbitals brings, so the crystal may be unstable against one.", "The values with spin–orbit coupling rest on a further run, with no atom moved and the spins started along c. All the others leave it out.", "The hull is built from a list of measured and predicted phases of these elements, in the same method. Most of those were relaxed by a learned potential and then loosely by DFT, which in a few left the potential's cell as it was.", "In our tests the cohesive energies of 22 transition metals missed by 0.4 eV per atom on average, and a compound carries its elements' errors in proportion.", "The states at the Fermi level are averaged over about 0.1 eV.", "The formation energy is relative to bcc V, ferromagnetic fcc Ni and fcc Pt.", "Our list of phases has no other structure of this formula, so none was compared."], "caution": "Some of these results are doubtful; see the notes after them.", "structure": {"cell": {"a": 6.535}, "sites": [["V", "4a", 0, 0, 0], ["Ni", "16e", 0.6251, 0.6251, 0.6251], ["Pt", "4c", 0.25, 0.25, 0.25]], "relaxed_in": "r²SCAN", "before_relaxation": {"source": "a calculated one from the Alexandria database", "space_group": "F-43m", "cell": {"a": 6.6}, "sites": [["V", "4a", 0, 0, 0], ["Ni", "16e", 0.6252, 0.6252, 0.6252], ["Pt", "4c", 0.25, 0.25, 0.25]]}}, "values": {"formation_energy_eV_per_atom": -0.171, "energy_above_hull_meV_per_atom": 83, "cohesive_energy_eV_per_atom": 5.0, "band_gap_eV": 0.0, "states_at_fermi_level_per_eV_per_atom": 0.57, "unenhanced_sommerfeld_coefficient_mJ_per_K2_per_mol_of_atoms": 1.35, "density_g_per_cm3": 11.44, "volume_Å3_per_atom": 11.63, "magnetic_order": "ferrimagnetic", "kind_of_order_is_decided_in_this_method": true, "net_moment_μB_per_formula_unit": 1.01, "formation_energy_with_spin_orbit_eV_per_atom": -0.168, "band_gap_with_spin_orbit_eV": 0.0, "states_at_fermi_level_with_spin_orbit_per_eV_per_atom": 0.63, "dimensions_of_bonding": 3, "is_polar": false, "nearest_neighbours_Å": {"Ni–Ni": 2.31, "Ni–Pt": 2.71, "V–Ni": 2.71}, "neighbours": {"V": "12 Ni at 2.71 Å and 4 Pt at 2.83 Å", "Ni": "6 Ni at 2.31 Å, 3 V at 2.71 Å and 3 Pt at 2.71 Å [icosahedron]", "Pt": "12 Ni at 2.71 Å and 4 V at 2.83 Å"}, "lowest_mixture_of_other_formulas": [{"formula": "VNi2Pt", "space_group": "I-4m2", "share_of_atoms": 0.667, "formation_energy_eV_per_atom": -0.38, "structure_is_from": "Alexandria"}, {"formula": "Ni", "share_of_atoms": 0.333}], "energy_above_that_mixture_meV_per_atom": 83}, "notes_on_the_results": {"notes": ["DFT often gives a metal weak moments that the real one lacks, so this one's may not be real."]}, "run_times": {"relaxation_and_ground_state": ["The learned potential PET-OMat, first guess at the structure, which DFT may not use (6 atoms): 8 s on 4 vCPUs (AMD EPYC).", "r²SCAN single point, 2 runs (spin-polarised): 8 s (6 atoms, 5×5×5 k-mesh) and 2.4 min (12 atoms, 256 k-points, light settings) on 4 vCPUs (AMD EPYC).", "r²SCAN relaxation (6 atoms, 8×8×8 k-mesh, spin-polarised, 5 steps): 9 s on 4 vCPUs (AMD EPYC).", "r²SCAN single point, 10 runs: from 4 s (6 atoms, 8×8×8 k-mesh, light settings) to 43 s (12 atoms, 256 k-points, spin-polarised, light settings) on 4 vCPUs (AMD EPYC), summing to 2.6 min.", "r²SCAN single point, 2 runs (12 atoms, 256 k-points, spin-polarised, light settings): 33 to 39 s each on 16 vCPUs (Intel Xeon).", "r²SCAN single point with band energies (6 atoms, 11×11×11 k-mesh, bands at 108 k-points, spin-polarised): 16 s on 4 vCPUs (AMD EPYC).", "r²SCAN single point with density of states (6 atoms, 7×7×7 k-mesh, 14×14×14 k-mesh for the density of states, spin-polarised): 11 s on 4 vCPUs (AMD EPYC).", "r²SCAN+SOC single point with density of states (6 atoms, 7×7×7 k-mesh, 14×14×14 k-mesh for the density of states): 42 s on 16 vCPUs (Intel Xeon).", "Together these used 54 vCPU-minutes."]}}